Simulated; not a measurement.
{"formula": "Ca3WO6", "space_group": "R-3", "property": "band gap under pressure", "method": {"name": "r²SCAN, from cells of slightly less and more volume with the shape and atoms relaxed, at 0 K", "program": "dft", "known_error": "In our tests of r²SCAN on nine mostly stiff crystals without moments, the gap's dE/d ln V was on average 1.0 eV from the measured one and its dE/dP 7 meV per GPa, though a soft crystal's error per GPa can be many times that."}, "notes": ["The slopes leave out spin–orbit coupling, which can change them.", "The remaining notes are on the crystal's structure and ground state.", "In a wide-gap oxide of Ti, V, Nb, Ta, Mo or W, the gap in r²SCAN is typically 0 to 15% below the measured edge of absorption, by our tests."], "structure": {"cell": {"a": 9.358, "c": 10.968}, "sites": [["Ca", "18f", 0.0415, 0.2697, 0.2057], ["W", "3a", 0, 0, 0], ["W", "3b", 0, 0, 0.5], ["O", "18f", 0.0261, 0.1773, 0.896], ["O", "18f", 0.0275, 0.1852, 0.4039]], "relaxed_in": "r²SCAN", "starting_structure": "a calculated one from the Alexandria database"}, "values": {"gap_slope_with_pressure_meV_per_GPa": 15.8, "gap_slope_with_log_volume_eV": -1.87, "least_direct_gap_slope_with_log_volume_eV": -1.87, "hydrostatic_bulk_modulus_GPa": 118}, "ground_state": {"method": "r²SCAN", "program": "dft", "energy_above_hull_meV_per_atom": 0, "band_gap_eV": 3.81, "band_gap_with_spin_orbit_eV": 3.74, "magnetic_order": "none"}, "notes_on_the_results": {"notes": ["With 2% less and more volume (steps of 0.02 in ln V), and the shape and atoms relaxed, the pressure changes by +2.48 and −2.26 GPa, which is a bulk modulus of 118 GPa. Each 1% of volume changes a by 0.30% and c by 0.40%.", "The r²SCAN gap changes by +37 meV when squeezed and by −38 meV when stretched, so dE/d ln V is −1.87 eV and dE/dP is 15.8 meV per GPa.", "The gap stays direct, so the least direct gap has nearly the same slope."]}, "run_times": {"this_property": ["r²SCAN relaxation in a fixed cell, 5 runs (20 atoms, 128 k-points): from 8 s (1 step) to 17 s (3 steps) on 16 vCPUs, summing to 60 s.", "r²SCAN single point with band energies, 3 runs (20 atoms, bands at 39 k-points): from 6 s to 8 s (both of those: 54 k-points) on 16 vCPUs (AMD EPYC), summing to 21 s.", "Together these used 22 vCPU-minutes."]}}